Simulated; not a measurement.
{"formula": "Fe3SnN", "space_group": "Pm-3m", "property": "Bader charges", "method": {"name": "r²SCAN, with Bader's analysis of the density", "program": "our DFT code", "known_error": "In our tests on over 100 crystals, our DFT code's and VASP's mean charges of an element differed by 0.01 e in the median, and by about 0.3 e at most, in perchlorates, where our DFT code's match a calculation with all the electrons."}, "notes": ["A Bader charge is not an oxidation state: in a salt it's usually smaller, and in an alloy it also counts how the atoms share the space.", "Our own script averages the atoms' charges, and gives any maximum of the density on a bond between two like atoms of a non-metal or metalloid to those atoms.", "Electrons between the atoms, as in an electride, count as an atom's unless the density has a maximum there.", "The values leave out spin–orbit coupling.", "The remaining notes are on the crystal's structure and ground state.", "r²SCAN can give a metal moments that are too large, or that the real one lacks, and can choose the wrong order."], "structure": {"cell": {"a": 3.914}, "sites": [["Fe", "3c", 0, 0.5, 0.5], ["Sn", "1a", 0, 0, 0], ["N", "1b", 0.5, 0.5, 0.5]], "relaxed_in": "r²SCAN", "starting_structure": "a calculated one from the Open Quantum Materials Database"}, "values": {"mean_charges_e": {"Fe": 0.51, "Sn": -0.02, "N": -1.5}, "mean_basin_volumes_Å3": {"Fe": 10.8, "Sn": 18.6, "N": 8.8}}, "ground_state": {"method": "r²SCAN", "program": "our DFT code", "energy_above_hull_meV_per_atom": 152, "magnetic_order": "ferromagnetic"}, "run_times": {"this_property": ["Our DFT code, r²SCAN single point with Bader charges (5 atoms, 2,048 k-points, spin-polarised): 25 s on 4 vCPUs (AMD EPYC)."]}}